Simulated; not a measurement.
{"material": "NbNi₃ on O-terminated diamond(001)", "family": "contacts to diamond", "design": {"semiconductor": "diamond", "face": "(001)", "contact": "NbNi3", "termination": "O"}, "name": "NbNi₃ on O-terminated diamond(001)", "semiconductor": "diamond", "semiconductor_face": "(001)", "contact": "NbNi3", "contact_structure": "relaxed from COD 1522733", "contact_space_group": "Pmmn", "spin": "none, so any magnetic order is left out", "terminating_element": "O", "segregated_element": null, "method": "Periodic cells of alternating semiconductor and contact, each with two interfaces and its own orientation of the contact, which takes the strain. The learned potential PET-MAD chose each cell's endings and arrangement. Our DFT code then relaxed all but the semiconductor's middle in r²SCAN (PAW, 480 eV). A barrier joins r²SCAN's Fermi level to the bulk's HSE06 band edges through the electrostatic potential in that middle, with spin–orbit coupling in the valence edge. It and the interface energy are means of the cell's two interfaces. The interface energy is against the bulk semiconductor and the strained contact, whose strain energy is the learned potential's, at the chemical potentials given, which are in the middle of any range that is left free, and against the pure element for any added atoms. That with no reservoir has each cell at the potentials that favour it least, of those that the two crystals allow. A relaxation has settled once its forces are under 0.12 eV/Å and the next step promises under 0.03 eV, or once they are under 0.35 eV/Å and two steps have gained under 0.03 eV.", "check_against_measurements": {"summary": "This method failed its comparison with measurements on such contacts. Against published hole barriers of 38 contacts on bare or terminated diamond, it was 0.62 eV off (root mean square), and 0.31 eV too high on average. The difference between two contacts or terminations was 0.66 eV off, which ties with the 0.67 eV of predicting none. Compounds and interface energies are unchecked. That comparison came before terminated faces were made to keep their order, and a rerun of most of those cases was no better. The calculated gap is 5.30 eV, against a measured 5.47 (as quoted by Baumann and Nemanich, Journal of Applied Physics 83, 2072, 1998). So these values are this method's, and aren't known to be a real contact's.", "properties": {}}, "notes": ["with one cell, the barrier is that of the arrangement found, and another search could give a different one", "the interface energy includes the added atoms' binding, against their own gas or crystal, so it can be negative", "every interface is clean and at 0 K; the search lets the outer 3 to 4 Å of each crystal mix, which for a reactive metal can take up most or all of the contact, as that may be only 11 Å thick", "the search is short and can miss the lowest arrangement, and the barriers have no image lowering or band bending", "the k-mesh is shifted to leave out the zone's centre, so states at a band's very edge aren't sampled; a negative barrier means that the Fermi level lies in the band, and its size is rough", "VASP supplied the band edges' small steps from the k-mesh to the true extrema, and the spin–orbit shift", "each face has one terminating atom for each of its outer atoms, and the search favoured arrangements that keep that layer on it under the contact"], "electron_barrier_eV": 3.0, "hole_barrier_eV": 2.3, "hse06_band_gap_eV": 5.3, "interface_energy_J_per_m2": -2.09, "interface_energy_with_no_reservoir_J_per_m2": -1.78, "values_are": "means over the cells", "cells_without_a_result": 0, "barrier_standard_error_eV": 0.52, "barrier_standard_error_is": "from the 0.52 eV by which such a contact's cells usually scatter", "chemical_potentials_against_the_elements_eV": {"C": 0.0, "Nb": -0.56, "Ni": -0.19}, "cells": [{"contact_face": "(110)", "contact_strains_percent": [1.8, -5.7], "area_angstrom2": 57.1, "formula": "C198Nb20Ni48O18", "electron_barrier_eV": 3.0, "hole_barrier_eV": 2.3, "interface_energy_J_per_m2": -2.09, "rough_electron_barriers_at_the_semiconductors_upper_and_lower_faces_from_the_field_in_its_middle_eV": [3.08, 2.91], "k_mesh": [4, 4, 1], "largest_force_eV_per_angstrom": 0.254, "relaxation_settled": true, "thickest_mixed_layer_angstrom": 0.0, "contact_atoms": 68, "contact_atoms_over_3.6_angstrom_from_the_semiconductors": 60, "structure_from_the_learned_potential": {"lattice_angstrom": [[-7.553, 0.0, 0.0], [-2.518, -7.553, 0.0], [-0.073, -0.077, 37.497]], "species": ["Ni", "Ni", "Ni", "Ni", "Ni", "Ni", "Ni", "Ni", "Ni", "Ni", "Ni", "Ni", "Nb", "Nb", "Nb", "Nb", "O", "O", "O", "O", "O", "O", "O", "O", "O", "C", "C", "C", "C", "C", "C", "C", "C", "C", "C", "C", "C", "C", "C", "C", "C", "C", "C", "C", "C", "C", "C", "C", "C", "C", "C", "C", "C", "C", "C", "C", "C", "C", "C", "C", "C", "C", "C", "C", "C", "C", "C", "C", "C", "C", "C", "C", "C", "C", "C", "C", "C", "C", "C", "C", "C", "C", "C", "C", "C", "C", "C", "C", "C", "C", "C", "C", "C", "C", "C", "C", "C", "C", "C", "C", "C", "C", "C", "C", "C", "C", "C", "C", "C", "C", "C", "C", "C", "C", "C", "C", "C", "C", "C", "C", "C", "C", "C", "C", "C", "C", "C", "C", "C", "C", "C", "C", "C", "C", "C", "C", "C", "C", "C", "C", "C", "C", "C", "C", "C", "C", "C", "C", "C", "C", "C", "C", "C", "C", "C", "C", "C", "C", "C", "C", "C", "C", "C", "C", "C", "C", "C", "C", "C", "C", "C", "C", "C", "C", "C", "C", "C", "C", "C", "C", "C", "C", "C", "C", "C", "C", "C", "C", "C", "C", "C", "C", "C", "C", "C", "C", "C", "C", "C", "C", "C", "C", "C", "C", "C", "C", "C", "C", "C", "C", "C", "C", "C", "C", "C", "C", "C", "C", "C", "C", "C", "C", "C", "O", "O", "O", "O", "O", "O", "O", "O", "O", "Nb", "Nb", "Nb", "Nb", "Ni", "Ni", "Ni", "Ni", "Ni", "Ni", "Ni", "Ni", "Ni", "Ni", "Ni", "Ni", "Nb", "Nb", "Nb", "Nb", "Ni", "Ni", "Ni", "Ni", "Ni", "Ni", "Ni", "Ni", "Ni", "Ni", "Ni", "Ni", "Nb", "Nb", "Nb", "Nb", "Ni", "Ni", "Ni", "Ni", "Ni", "Ni", "Ni", "Ni", "Ni", "Ni", "Ni", "Ni", "Nb", "Nb", "Nb", "Nb"], "cartesian_positions_angstrom": [[-3.602, -3.012, -14.233], [-8.57, -6.71, -14.164], [-4.332, -7.399, -14.089], [-6.761, -3.622, -14.054], [-8.885, -4.334, -13.328], [-7.415, -1.036, -13.252], [-4.002, -0.466, -13.254], [-4.816, -4.934, -13.184], [-2.167, -1.934, -12.745], [-2.789, -6.248, -12.584], [-5.291, -2.454, -12.605], [-6.978, -5.636, -12.59], [-3.158, -3.969, -11.683], [-8.352, -7.537, -11.623], [-4.769, -7.387, -11.45], [-7.709, -2.667, -11.447], [-1.573, -3.799, -10.256], [-3.561, -6.252, -10.237], [-1.198, -1.268, -10.182], [-6.336, -1.373, -10.167], [-3.631, -1.237, -10.08], [-5.9, -6.246, -10.05], [-8.56, -6.367, -10.039], [-6.754, -3.854, -10.006], [-4.049, -3.74, -9.977], [-3.265, -6.285, -8.894], [-1.77, -3.768, -8.884], [-6.23, -6.288, -8.872], [-0.832, -1.264, -8.85], [-3.734, -1.247, -8.86], [-6.736, -1.283, -8.843], [-6.396, -3.793, -8.838], [-9.182, -6.314, -8.821], [-3.408, -3.752, -8.772], [-6.304, -7.546, -8.054], [-6.294, -5.047, -8.041], [-3.678, -7.546, -8.039], [-1.28, -2.522, -8.037], [-6.35, -2.528, -8.028], [-8.903, -5.037, -8.016], [-3.739, -2.498, -7.992], [-6.373, -0.017, -7.997], [-3.68, -5.033, -7.995], [-4.997, -7.534, -7.16], [-5.064, -0.011, -7.156], [-5.047, -2.515, -7.153], [-5.0, -5.043, -7.156], [-7.59, -5.04, -7.156], [-7.589, -2.58, -7.098], [-2.501, -2.452, -7.084], [-0.001, -0.013, -7.045], [-2.513, -5.036, -7.035], [-5.03, -3.776, -6.254], [-7.573, -6.304, -6.259], [-5.043, -1.263, -6.25], [-5.02, -6.289, -6.254], [-7.57, -3.803, -6.225], [-2.505, -1.228, -6.222], [-7.564, -1.28, -6.2], [-2.511, -3.758, -6.198], [-2.513, -6.301, -6.177], [-6.298, -6.294, -5.375], [-6.296, -3.789, -5.357], [-3.779, -1.242, -5.35], [-6.293, -1.275, -5.338], [-3.778, -3.764, -5.339], [-1.26, -3.779, -5.32], [-8.808, -6.303, -5.322], [-1.262, -1.256, -5.322], [-3.78, -6.292, -5.329], [-6.291, -5.042, -4.464], [-6.296, -7.543, -4.461], [-6.29, -2.527, -4.453], [-3.778, -2.509, -4.454], [-3.781, -5.032, -4.448], [-6.291, -0.01, -4.446], [-8.811, -5.04, -4.439], [-1.26, 0.003, -4.44], [-1.26, -2.519, -4.438], [-2.518, -5.036, -3.561], [-2.518, -2.518, -3.561], [-7.553, -5.036, -3.561], [-7.553, -2.518, -3.561], [-7.553, 0.0, -3.561], [-5.036, -5.036, -3.561], [-5.036, -2.518, -3.561], [-5.036, 0.0, -3.561], [-2.518, 0.0, -3.561], [-2.518, -3.777, -2.67], [-2.518, -1.259, -2.67], [-7.553, -3.777, -2.67], [-7.553, -1.259, -2.67], [-2.518, -6.294, -2.67], [-5.036, -3.777, -2.67], [-5.036, -1.259, -2.67], [-7.553, -6.294, -2.67], [-5.036, -6.294, -2.67], [-8.812, -6.294, -1.78], [-1.259, -3.777, -1.78], [-6.294, -6.294, -1.78], [-6.294, -3.777, -1.78], [-6.294, -1.259, -1.78], [-3.777, -6.294, -1.78], [-3.777, -3.777, -1.78], [-3.777, -1.259, -1.78], [-1.259, -1.259, -1.78], [-8.812, -5.036, -0.89], [-1.259, -2.518, -0.89], [-6.294, -5.036, -0.89], [-6.294, -2.518, -0.89], [-6.294, 0.0, -0.89], [-3.777, -5.036, -0.89], [-3.777, -2.518, -0.89], [-3.777, 0.0, -0.89], [-1.259, 0.0, -0.89], [-7.553, -7.553, 0.0], [-7.553, -5.036, 0.0], [-5.036, -7.553, 0.0], [-5.036, -5.036, 0.0], [-5.036, -2.518, 0.0], [-2.518, -7.553, 0.0], [-2.518, -5.036, 0.0], [-2.518, -2.518, 0.0], [-7.553, -2.518, 0.0], [-7.553, -6.294, 0.89], [-7.553, -3.777, 0.89], [-5.036, -6.294, 0.89], [-5.036, -3.777, 0.89], [-5.036, -1.259, 0.89], [-2.518, -6.294, 0.89], [-2.518, -3.777, 0.89], [-2.518, -1.259, 0.89], [-7.553, -1.259, 0.89], [-3.777, -1.259, 1.78], [-6.294, -6.294, 1.78], [-1.259, -1.259, 1.78], [-3.777, -6.294, 1.78], [-3.777, -3.777, 1.78], [-6.294, -1.259, 1.78], [-8.812, -6.294, 1.78], [-8.812, -3.777, 1.78], [-6.294, -3.777, 1.78], [-6.294, -7.553, 2.67], [-6.294, -5.036, 2.67], [-3.777, -7.553, 2.67], [-3.777, -5.036, 2.67], [-3.777, -2.518, 2.67], [-8.812, -7.553, 2.67], [-8.812, -5.036, 2.67], [-1.259, -2.518, 2.67], [-6.294, -2.518, 2.67], [-2.518, -2.518, 3.561], [-2.518, 0.0, 3.561], [-7.553, -2.518, 3.561], [-2.518, -7.553, 3.561], [-2.518, -5.036, 3.561], [-5.036, -2.518, 3.561], [-7.553, -7.553, 3.561], [-7.553, -5.036, 3.561], [-5.036, -5.036, 3.561], [-5.035, -1.259, 4.444], [-2.516, -1.259, 4.448], [-7.555, -3.777, 4.449], [-7.556, -6.294, 4.447], [-2.52, -3.776, 4.448], [-5.033, -3.778, 4.447], [-2.518, -6.293, 4.445], [-7.552, -1.26, 4.446], [-5.036, -6.295, 4.451], [-3.778, -1.257, 5.332], [-3.775, -3.78, 5.338], [-6.298, -6.285, 5.336], [-6.296, -3.776, 5.336], [-6.293, -1.264, 5.333], [-1.255, -1.263, 5.341], [-8.817, -6.287, 5.336], [-1.261, -3.762, 5.342], [-3.773, -6.299, 5.342], [-3.775, -2.514, 6.213], [-8.813, -7.554, 6.209], [-6.296, -7.543, 6.22], [-6.296, -2.525, 6.233], [-3.772, -5.048, 6.228], [-6.299, -5.03, 6.228], [-8.818, -5.018, 6.229], [-1.257, -0.014, 6.234], [-1.257, -2.503, 6.244], [-7.564, -7.538, 7.084], [-5.031, -2.522, 7.086], [-2.523, -2.504, 7.105], [-7.561, -5.017, 7.116], [-5.037, -5.055, 7.102], [-2.519, -5.042, 7.116], [-7.538, -0.01, 7.114], [-2.522, -0.001, 7.124], [-7.548, -2.503, 7.15], [-5.028, -1.252, 7.939], [-7.57, -6.246, 7.982], [-2.544, -3.738, 7.971], [-5.031, -3.817, 7.968], [-2.496, -6.351, 8.0], [-5.038, -6.303, 8.023], [-2.542, -1.255, 8.024], [-7.562, -3.761, 8.036], [-7.504, -1.248, 8.054], [-3.786, -3.78, 8.869], [-6.336, -6.283, 8.892], [-3.844, -1.258, 8.88], [-3.751, -6.307, 8.911], [-1.339, -3.78, 8.917], [-6.244, -3.761, 8.929], [-1.26, -1.266, 8.939], [-8.807, -6.289, 8.933], [-6.177, -1.256, 8.941], [-6.327, -5.019, 9.7], [-6.661, -7.526, 9.708], [-3.429, -5.044, 9.703], [-1.272, -2.53, 9.707], [-4.17, -2.537, 9.724], [-1.18, -0.014, 9.741], [-1.714, -5.05, 9.761], [-8.322, -7.533, 9.788], [-5.821, -2.512, 9.802], [-6.475, -4.978, 10.919], [-0.899, -0.017, 10.934], [-6.091, -7.497, 10.964], [-1.138, -2.567, 10.967], [-3.894, -5.03, 11.0], [-3.673, -2.494, 11.019], [-8.948, -5.057, 11.077], [-8.579, -7.56, 11.142], [-6.146, -2.427, 11.164], [-2.56, -3.882, 12.146], [-4.648, -1.046, 12.304], [-7.743, -1.399, 12.43], [-5.344, -5.518, 12.565], [-5.886, -2.962, 13.406], [-7.66, -6.016, 13.464], [-3.227, -6.543, 13.523], [-2.462, -1.993, 13.572], [-8.15, -3.57, 14.018], [-5.586, -7.34, 14.103], [-6.336, -0.408, 14.197], [-3.878, -4.09, 14.172], [-6.121, -4.832, 14.956], [-4.34, -1.724, 15.007], [-0.98, -0.964, 15.017], [-1.772, -5.454, 15.065], [-6.62, -2.382, 15.777], [-4.078, -6.101, 15.805], [-7.343, -6.852, 15.899], [-2.292, -3.071, 15.901], [-4.604, -3.702, 16.646], [-9.613, -7.472, 16.675], [-7.841, -4.376, 16.715], [-2.81, -0.607, 16.673], [-2.504, -5.115, 17.496], [-5.033, -1.346, 17.475], [-5.904, -5.63, 17.538], [-0.862, -1.843, 17.542], [-8.117, -6.36, 18.356], [-3.085, -2.578, 18.341], [-6.325, -3.262, 18.369], [-3.817, -7.041, 18.364], [-8.632, -3.874, 19.161], [-3.598, -0.105, 19.155], [-6.85, -0.854, 19.21], [-4.338, -4.634, 19.202], [-6.636, -5.254, 19.981], [-1.601, -1.467, 19.996], [-2.332, -5.93, 20.028], [-4.841, -2.143, 20.03], [-4.543, -6.658, 20.822], [-7.038, -2.882, 20.815], [-7.94, -7.185, 20.882], [-2.913, -3.409, 20.868], [-0.095, -0.346, 21.687], [-5.133, -4.15, 21.645], [-8.358, -4.81, 21.69], [-3.334, -1.042, 21.729], [-3.11, -5.434, 22.52], [-5.633, -1.647, 22.521], [-1.307, -2.427, 22.491], [-6.378, -6.156, 22.531]]}, "structure_relaxed_in_r2scan": {"lattice_angstrom": [[-7.553, 0.0, 0.0], [-2.518, -7.553, 0.0], [0.04, -0.088, 37.5]], "species": ["Ni", "Ni", "Ni", "Ni", "Ni", "Ni", "Ni", "Ni", "Ni", "Ni", "Ni", "Ni", "Nb", "Nb", "Nb", "Nb", "O", "O", "O", "O", "O", "O", "O", "O", "O", "C", "C", "C", "C", "C", "C", "C", "C", "C", "C", "C", "C", "C", "C", "C", "C", "C", "C", "C", "C", "C", "C", "C", "C", "C", "C", "C", "C", "C", "C", "C", "C", "C", "C", "C", "C", "C", "C", "C", "C", "C", "C", "C", "C", "C", "C", "C", "C", "C", "C", "C", "C", "C", "C", "C", "C", "C", "C", "C", "C", "C", "C", "C", "C", "C", "C", "C", "C", "C", "C", "C", "C", "C", "C", "C", "C", "C", "C", "C", "C", "C", "C", "C", "C", "C", "C", "C", "C", "C", "C", "C", "C", "C", "C", "C", "C", "C", "C", "C", "C", "C", "C", "C", "C", "C", "C", "C", "C", "C", "C", "C", "C", "C", "C", "C", "C", "C", "C", "C", "C", "C", "C", "C", "C", "C", "C", "C", "C", "C", "C", "C", "C", "C", "C", "C", "C", "C", "C", "C", "C", "C", "C", "C", "C", "C", "C", "C", "C", "C", "C", "C", "C", "C", "C", "C", "C", "C", "C", "C", "C", "C", "C", "C", "C", "C", "C", "C", "C", "C", "C", "C", "C", "C", "C", "C", "C", "C", "C", "C", "C", "C", "C", "C", "C", "C", "C", "C", "C", "C", "C", "C", "C", "C", "C", "C", "C", "C", "C", "O", "O", "O", "O", "O", "O", "O", "O", "O", "Nb", "Nb", "Nb", "Nb", "Ni", "Ni", "Ni", "Ni", "Ni", "Ni", "Ni", "Ni", "Ni", "Ni", "Ni", "Ni", "Nb", "Nb", "Nb", "Nb", "Ni", "Ni", "Ni", "Ni", "Ni", "Ni", "Ni", "Ni", "Ni", "Ni", "Ni", "Ni", "Nb", "Nb", "Nb", "Nb", "Ni", "Ni", "Ni", "Ni", "Ni", "Ni", "Ni", "Ni", "Ni", "Ni", "Ni", "Ni", "Nb", "Nb", "Nb", "Nb"], "cartesian_positions_angstrom": [[-3.578, -2.954, -14.241], [-8.534, -6.661, -14.146], [-4.274, -7.336, -14.113], [-6.74, -3.58, -14.046], [-8.851, -4.314, -13.306], [-7.393, -0.974, -13.218], [-3.974, -0.45, -13.262], [-4.787, -4.903, -13.164], [-2.156, -1.875, -12.735], [-2.744, -6.176, -12.576], [-5.283, -2.443, -12.593], [-6.961, -5.611, -12.537], [-3.164, -3.844, -11.702], [-8.314, -7.538, -11.627], [-4.707, -7.303, -11.526], [-7.701, -2.647, -11.47], [-1.58, -3.781, -10.259], [-3.525, -6.243, -10.23], [-1.258, -1.245, -10.165], [-6.373, -1.35, -10.179], [-3.815, -1.236, -10.068], [-5.867, -6.265, -10.04], [-8.536, -6.352, -10.03], [-6.749, -3.841, -10.036], [-4.051, -3.76, -9.97], [-3.27, -6.283, -8.9], [-1.764, -3.767, -8.889], [-6.221, -6.292, -8.868], [-0.861, -1.254, -8.853], [-3.768, -1.25, -8.855], [-6.743, -1.276, -8.856], [-6.385, -3.788, -8.862], [-9.162, -6.312, -8.824], [-3.413, -3.762, -8.777], [-6.298, -7.544, -8.044], [-6.292, -5.04, -8.053], [-3.68, -7.543, -8.036], [-1.28, -2.517, -8.036], [-6.353, -2.53, -8.041], [-8.894, -5.035, -8.023], [-3.736, -2.5, -7.994], [-6.372, -0.015, -8.002], [-3.682, -5.037, -7.999], [-4.997, -7.537, -7.158], [-5.067, -0.009, -7.153], [-5.044, -2.513, -7.155], [-4.999, -5.041, -7.16], [-7.587, -5.036, -7.158], [-7.586, -2.576, -7.102], [-2.504, -2.459, -7.087], [0.001, -0.007, -7.046], [-2.509, -5.033, -7.039], [-5.034, -3.777, -6.261], [-7.568, -6.299, -6.26], [-5.043, -1.262, -6.253], [-5.022, -6.29, -6.256], [-7.564, -3.798, -6.228], [-2.502, -1.232, -6.225], [-7.563, -1.278, -6.208], [-2.511, -3.758, -6.199], [-2.513, -6.295, -6.18], [-6.295, -6.295, -5.366], [-6.292, -3.79, -5.354], [-3.78, -1.244, -5.352], [-6.293, -1.273, -5.34], [-3.781, -3.762, -5.34], [-1.259, -3.779, -5.32], [-8.806, -6.301, -5.326], [-1.257, -1.256, -5.322], [-3.779, -6.291, -5.328], [-6.292, -5.041, -4.462], [-6.299, -7.548, -4.461], [-6.29, -2.528, -4.455], [-3.78, -2.508, -4.455], [-3.781, -5.03, -4.45], [-6.289, -0.009, -4.448], [-8.81, -5.04, -4.442], [-1.26, 0.004, -4.441], [-1.259, -2.517, -4.441], [-2.518, -5.036, -3.561], [-2.518, -2.518, -3.561], [-7.553, -5.036, -3.561], [-7.553, -2.518, -3.561], [-7.553, 0.0, -3.561], [-5.036, -5.036, -3.561], [-5.036, -2.518, -3.561], [-5.036, 0.0, -3.561], [-2.518, 0.0, -3.561], [-2.518, -3.777, -2.67], [-2.518, -1.259, -2.67], [-7.553, -3.777, -2.67], [-7.553, -1.259, -2.67], [-2.518, -6.294, -2.67], [-5.036, -3.777, -2.67], [-5.036, -1.259, -2.67], [-7.553, -6.294, -2.67], [-5.036, -6.294, -2.67], [-8.812, -6.294, -1.78], [-1.259, -3.777, -1.78], [-6.294, -6.294, -1.78], [-6.294, -3.777, -1.78], [-6.294, -1.259, -1.78], [-3.777, -6.294, -1.78], [-3.777, -3.777, -1.78], [-3.777, -1.259, -1.78], [-1.259, -1.259, -1.78], [-8.812, -5.036, -0.89], [-1.259, -2.518, -0.89], [-6.294, -5.036, -0.89], [-6.294, -2.518, -0.89], [-6.294, 0.0, -0.89], [-3.777, -5.036, -0.89], [-3.777, -2.518, -0.89], [-3.777, 0.0, -0.89], [-1.259, 0.0, -0.89], [-7.553, -7.553, 0.0], [-7.553, -5.036, 0.0], [-5.036, -7.553, 0.0], [-5.036, -5.036, 0.0], [-5.036, -2.518, 0.0], [-2.518, -7.553, 0.0], [-2.518, -5.036, 0.0], [-2.518, -2.518, 0.0], [-7.553, -2.518, 0.0], [-7.553, -6.294, 0.89], [-7.553, -3.777, 0.89], [-5.036, -6.294, 0.89], [-5.036, -3.777, 0.89], [-5.036, -1.259, 0.89], [-2.518, -6.294, 0.89], [-2.518, -3.777, 0.89], [-2.518, -1.259, 0.89], [-7.553, -1.259, 0.89], [-3.777, -1.259, 1.78], [-6.294, -6.294, 1.78], [-1.259, -1.259, 1.78], [-3.777, -6.294, 1.78], [-3.777, -3.777, 1.78], [-6.294, -1.259, 1.78], [-8.812, -6.294, 1.78], [-8.812, -3.777, 1.78], [-6.294, -3.777, 1.78], [-6.294, -7.553, 2.67], [-6.294, -5.036, 2.67], [-3.777, -7.553, 2.67], [-3.777, -5.036, 2.67], [-3.777, -2.518, 2.67], [-8.812, -7.553, 2.67], [-8.812, -5.036, 2.67], [-1.259, -2.518, 2.67], [-6.294, -2.518, 2.67], [-2.518, -2.518, 3.561], [-2.518, 0.0, 3.561], [-7.553, -2.518, 3.561], [-2.518, -7.553, 3.561], [-2.518, -5.036, 3.561], [-5.036, -2.518, 3.561], [-7.553, -7.553, 3.561], [-7.553, -5.036, 3.561], [-5.036, -5.036, 3.561], [-5.038, -1.26, 4.447], [-2.519, -1.259, 4.451], [-7.558, -3.778, 4.452], [-7.557, -6.294, 4.446], [-2.52, -3.775, 4.449], [-5.039, -3.778, 4.448], [-2.524, -6.296, 4.45], [-7.556, -1.258, 4.451], [-5.04, -6.295, 4.45], [-3.78, -1.258, 5.336], [-3.776, -3.782, 5.336], [-6.3, -6.29, 5.336], [-6.3, -3.774, 5.338], [-6.298, -1.26, 5.337], [-1.26, -1.262, 5.346], [-8.819, -6.292, 5.336], [-1.264, -3.774, 5.345], [-3.779, -6.299, 5.344], [-3.78, -2.52, 6.216], [-8.821, -7.553, 6.22], [-6.299, -7.544, 6.223], [-6.303, -2.523, 6.231], [-3.775, -5.048, 6.232], [-6.303, -5.034, 6.222], [-8.818, -5.028, 6.231], [-1.263, -0.011, 6.238], [-1.26, -2.511, 6.241], [-7.567, -7.543, 7.09], [-5.04, -2.531, 7.09], [-2.526, -2.505, 7.112], [-7.562, -5.018, 7.117], [-5.04, -5.056, 7.105], [-2.518, -5.039, 7.128], [-7.55, -0.02, 7.126], [-2.527, -0.006, 7.135], [-7.554, -2.515, 7.152], [-5.037, -1.26, 7.936], [-7.577, -6.251, 7.982], [-2.536, -3.736, 7.99], [-5.03, -3.824, 7.972], [-2.499, -6.349, 8.007], [-5.036, -6.302, 8.019], [-2.544, -1.259, 8.036], [-7.567, -3.774, 8.042], [-7.519, -1.256, 8.061], [-3.79, -3.779, 8.892], [-6.335, -6.29, 8.877], [-3.85, -1.263, 8.878], [-3.754, -6.307, 8.917], [-1.324, -3.77, 8.939], [-6.255, -3.776, 8.904], [-1.278, -1.27, 8.953], [-8.806, -6.304, 8.957], [-6.194, -1.264, 8.932], [-6.32, -5.034, 9.691], [-6.639, -7.539, 9.696], [-3.437, -5.04, 9.72], [-1.289, -2.523, 9.731], [-4.201, -2.522, 9.73], [-1.164, -0.007, 9.75], [-1.682, -5.048, 9.774], [-8.296, -7.569, 9.816], [-5.887, -2.529, 9.765], [-6.389, -5.025, 10.919], [-0.771, 0.019, 10.915], [-5.997, -7.507, 10.908], [-1.214, -2.478, 11.032], [-3.88, -5.028, 11.024], [-3.789, -2.462, 11.041], [-8.905, -5.043, 11.095], [-8.479, -7.648, 11.177], [-6.312, -2.532, 11.053], [-2.55, -3.757, 11.987], [-4.387, -0.834, 12.494], [-7.555, -1.467, 12.363], [-5.281, -5.387, 12.597], [-5.67, -2.834, 13.416], [-7.486, -5.954, 13.499], [-3.134, -6.499, 13.481], [-2.316, -1.946, 13.557], [-7.974, -3.5, 13.982], [-5.402, -7.284, 14.123], [-6.246, -0.319, 14.204], [-3.656, -4.041, 14.122], [-5.944, -4.758, 14.977], [-4.172, -1.679, 15.062], [-0.851, -0.919, 15.012], [-1.63, -5.41, 15.042], [-6.488, -2.32, 15.791], [-3.911, -6.053, 15.816], [-7.186, -6.82, 15.889], [-2.117, -3.04, 15.89], [-4.437, -3.67, 16.653], [-9.458, -7.436, 16.686], [-7.677, -4.343, 16.706], [-2.655, -0.558, 16.689], [-2.341, -5.082, 17.492], [-4.879, -1.311, 17.484], [-5.75, -5.589, 17.545], [-0.718, -1.794, 17.549], [-7.963, -6.324, 18.347], [-2.939, -2.545, 18.324], [-6.175, -3.224, 18.36], [-3.666, -6.994, 18.373], [-8.485, -3.834, 19.154], [-3.449, -0.07, 19.165], [-6.691, -0.816, 19.215], [-4.176, -4.598, 19.207], [-6.481, -5.223, 19.996], [-1.447, -1.438, 20.012], [-2.171, -5.889, 20.038], [-4.69, -2.108, 20.049], [-4.388, -6.624, 20.831], [-6.892, -2.853, 20.817], [-7.785, -7.134, 20.898], [-2.766, -3.365, 20.87], [0.061, -0.307, 21.681], [-4.992, -4.116, 21.655], [-8.209, -4.769, 21.696], [-3.186, -0.995, 21.737], [-2.96, -5.37, 22.518], [-5.498, -1.602, 22.511], [-1.144, -2.394, 22.509], [-6.221, -6.122, 22.56]]}}], "notes_on_the_results": {"notes": ["the search could add or remove atoms at the chemical potentials given, as if from a reservoir, and the interface energy includes what that gained; had the two crystals been their only source, with pure elements left over, the same cells would give −1.78 J/m², or less if those elements reacted in turn"]}, "run_times": ["structure search with the learned potential PET-MAD (284 atoms): 2,359 s on 16 vCPUs (AMD EPYC).", "r²SCAN relaxation in our DFT code (284 atoms): 1,240 s on 16 vCPUs (AMD EPYC).", "r²SCAN single point in our DFT code (284 atoms): 2,196 s on 16 vCPUs (AMD EPYC)."]}